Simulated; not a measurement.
{"formula": "W3MoS8", "space_group": "P-6m2", "property": "point defect", "of": {"defect": "W vacancy", "site": ["W", "1a", 0, 0, 0]}, "method": {"name": "HSE06 supercell at one k-point, with the atoms held where r²SCAN+rVV10 left them after a search in PBEsol, and corrected for its size", "program": "VASP 6.6.1, with our DFT code for the band gap and the permittivities, and pydefect 0.10.1 for the correction", "known_error": "This sort of defect wasn't checked systematically, but donors' levels deeper than 0.1 eV were 0.3 eV from measured ones on average, and anion vacancies' 0.5 eV."}, "caution": "Some of these results are doubtful; see the notes after them.", "values": {"stable_charges": null, "transition_levels": null}, "structure": {"cell": {"a": 3.171, "c": 24.954}, "sites": [["W", "1a", 0, 0, 0], ["W", "2h", "1/3", "2/3", 0.2503], ["Mo", "1b", 0, 0, 0.5], ["S", "2g", 0, 0, 0.1876], ["S", "2g", 0, 0, 0.3129], ["S", "2h", "1/3", "2/3", 0.0626], ["S", "2h", "1/3", "2/3", 0.4376]], "relaxed_in": "r²SCAN+rVV10", "starting_structure": "a calculated one from the Alexandria database"}, "ground_state": {"method": "r²SCAN+rVV10", "program": "our DFT code", "energy_above_hull_meV_per_atom": 0, "magnetic_order": "none"}, "notes_on_the_results": {"notes": ["Charges from +2 to −4 were calculated, in a supercell of 108 atoms whose images lie 9.5 Å apart. There, at one mean-value k-point, away from Γ, VASP relaxed 35 defect structures with PBEsol, and then, with r²SCAN+rVV10, the best at each charge that the defect held. A relaxation stops, often at its first step in the second functional, once it is predicted to gain under 4 meV more in the first or 8 meV in the second, and that gain is counted. One that runs out of steps may have up to 50 meV left. The size correction (after Kumagai and Oba) uses a static permittivity taken as 5.5 to 13.7 by axis. In our DFT code's perturbation theory with r²SCAN a polar vibration is too near zero in frequency to fix the permittivity, and that vibration is taken as real and very soft. Of two sites it is on the one that is lowest at a charge of −4, by 0.23 eV in PBEsol. Its other charges were started only there, and on another site its levels may differ.", "VASP then ran HSE06 on three of the defect's structures and on the perfect cell, with the atoms held. Those are the states that were stable in r²SCAN or might become so, and the hybrid hasn't tested any other charge. The valence-band top is the perfect cell's highest level, moved by r²SCAN's step from its k-point to the true top, and the gap of 1.3 eV is HSE06's by our DFT code. These values leave out spin–orbit coupling, which narrows the ground state's gap by 0.02 eV.", "Its levels in HSE06 aren't settled, since not every run finished soundly.", "Counting from the valence-band top, the study from r²SCAN+rVV10's energies, in the same gap, has (0/−1) at 0.39 eV; (−1/−2) at 0.68 eV.", "These further numbers aren't settled. By HSE06's own states, at 0 and −1, (0/−1) lies 0.40 eV above the valence-band top.", "The remaining notes are on the crystal's structure and ground state.", "The crystal's relaxation began in space group P3m1 with 12 atoms in the primitive cell, and ended within 0.03 Å of the higher symmetry of space group P-6m2.", "At its size, the gap in r²SCAN+rVV10 is typically 20 to 40% too narrow, by our tests, and can be under half the real one."]}, "run_times": {"this_property": ["Our DFT code, r²SCAN single point, 2 runs (12 atoms): 5 s (49 k-points) and 11 s (288 k-points) on 4 vCPUs (AMD EPYC).", "Our DFT code, r²SCAN single point with band energies (12 atoms, 200 k-points, bands at 91 k-points): 14 s on 16 vCPUs (AMD EPYC).", "Our DFT code, r²SCAN single point with band energies, 2 runs (12 atoms): 11 s (200 k-points, bands at 13 k-points) and 15 s (162 k-points, bands at 4 k-points) on 4 vCPUs (AMD EPYC).", "Our DFT code, HSE06 single point with band energies (12 atoms, 162 k-points, bands at 1 k-point): 70 s on 16 vCPUs (AMD EPYC).", "Our DFT code, HSE06 single point (12 atoms, 162 k-points): 68 s on 16 vCPUs (AMD EPYC).", "Our DFT code, r²SCAN DFPT Γ-point phonons, permittivity and Born charges with their ground state (12 atoms, 162 k-points, further k-points of its own for the field's response): 60 s on 16 vCPUs (AMD EPYC).", "pydefect, finite-size charge corrections, 29 runs: 2 to 5 s each on 4 vCPUs, summing to 76 s.", "Its runs, timed or not, include those on the perfect crystal, and the semilocal search for the defect's structures."]}}